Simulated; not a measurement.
{"formula": "Na2BiAsSe4", "space_group": "P2/m", "property": "Bader charges", "method": {"name": "r²SCAN+rVV10, with Bader's analysis of the density", "program": "our DFT code", "known_error": "In our tests on over 100 crystals, our DFT code's and VASP's mean charges of an element differed by 0.01 e in the median, and by about 0.3 e at most, in perchlorates, where our DFT code's match a calculation with all the electrons."}, "notes": ["Sites are numbered by element in the order of the structure's list, and are given only where an element's atoms differ by 0.05 e or more.", "A Bader charge is not an oxidation state: in a salt it's usually smaller, and in an alloy it also counts how the atoms share the space.", "Our own script averages the atoms' charges, and gives any maximum of the density on a bond between two like atoms of a non-metal or metalloid to those atoms.", "The values leave out spin–orbit coupling.", "The remaining notes are on the crystal's structure and ground state.", "With spin–orbit coupling a gap in r²SCAN+rVV10 is usually too narrow, so it needn't be nearer the real one than the gap without."], "caution": "The crystal's structure or ground state is in some doubt; see the notes after the results.", "structure": {"cell": {"a": 7.026, "b": 4.039, "c": 7.328, "beta": 108.53}, "sites": [["Na", "1a", 0, 0, 0], ["Na", "1e", 0.5, 0.5, 0], ["Bi", "1f", 0, 0.5, 0.5], ["As", "1g", 0.5, 0, 0.5], ["Se", "2m", 0.2641, 0, 0.7359], ["Se", "2n", 0.2759, 0.5, 0.2753]], "relaxed_in": "r²SCAN+rVV10", "starting_structure": "a calculated one from the Alexandria database"}, "values": {"mean_charges_e": {"Na": 0.85, "Bi": 1.18, "As": 0.71, "Se": -0.9}, "charges_of_unlike_sites_e": {"Se1": -0.94, "Se2": -0.86}, "mean_basin_volumes_Å3": {"Na": 9.6, "Bi": 22.8, "As": 18.1, "Se": 34.2}}, "ground_state": {"method": "r²SCAN+rVV10", "program": "our DFT code", "energy_above_hull_meV_per_atom": 49, "magnetic_order": "none"}, "notes_on_the_results": {"notes": ["The remaining notes are on the crystal's structure and ground state.", "Spin–orbit coupling narrows the gap in r²SCAN+rVV10 little, if at all. In our tests on such compounds of Pb, Bi or Po, that gap was typically 20 to 30% narrower than HSE06's, which may itself be too wide."]}, "run_times": {"this_property": ["Our DFT code, r²SCAN+rVV10 single point with Bader charges (8 atoms, 200 k-points): 41 s on 4 vCPUs (Intel Xeon)."]}}